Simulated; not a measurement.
{"film": "amorphous InGaZnO₄ (cooled at 270 K/ps)", "defect": "one added H", "method": "Plane-wave PAW DFT in VASP 6.6.1, with the potentials In_d, Ga_d_GW, Zn, O and H, at 450 eV, in a periodic amorphous cell of about 72 metal atoms, made self-consistent at the one k-point (¼, ¼, ¼). Each run begins with a rough one in PBEsol, which in a charged cell gives a BRMIX warning, as it starts from neutral atoms. Every run is a single point at a structure that r²SCAN relaxed in our DFT code, in a cell that a learned potential had quenched. A defect's structure is a minimum from a search about one site. It needn't be the lowest there, nor its charge the stable one. The cell has one defect for about 100 O, and a uniform background cancels any charge. Its O are matched to the perfect film's by the least movement, which also names any vacant site, and a distance from the defect is from the nearest of that site and its H. r²SCAN and LAK are meta-GGAs, and HSE06 is a screened hybrid. A shift is a core electron's binding energy, as XPS sees it, less its element's mean in the perfect cell. An initial-state shift has no hole, and is that of the depth of r²SCAN's 1s level, for the metals too. A shift with the hole comes from the cost in total energy of taking an electron from one atom's O 1s, In 3d, Ga 2p or Zn 2p shell and out of the cell, while the valence electrons relax, without spin, and the atoms and the other core electrons are held. That cost less the 1s level's depth is set against its mean over eight O, or two atoms of that metal, drawn at random from the perfect cell, and the difference is added to the initial-state shift. A defect's cell is aligned with the perfect one on the levels of the half of the atoms that lie furthest from the defect. The atoms described are any hydroxyl's O, the nearest metal to any H on metal and, where electrons are trapped, the nearby metal or pair of metals whose spheres gain most s electrons in r²SCAN. Beside an H, those must also match the metals that hold the electrons in our DFT code. If that leaves no O or no metal, the most changed one is added, which is that within 4 Å whose 1s level the defect moves most, up or down. In, Ga and Zn count as bonded to O within 2.65, 2.35 and 2.5 Å, and to H within 2.45, 2.2 and 2.25, and H to O within 1.3.", "film's_making": "The film is modelled by 8 cubic, periodic and stoichiometric cells of 168 atoms, with no surface and no hydrogen of their own. A learned potential cooled each from a melt, at 270 K/ps from 1,900 to 700 K, at no pressure. r²SCAN relaxed the cells to zero pressure, though a cube keeps a shear stress of about 1 GPa, and aged them: it put a vacancy (neutral, and +2) or a proton at each O, or a hydride beside each metal atom, relaxed, undid that and relaxed again, and kept any form that was over 0.04 eV lower with no O–O or metal–metal bond. A wider search can still find lower ones. A sputtered or ALD film isn't made so, and its structure may differ.", "known_errors": "An initial-state shift can have the wrong sign beside a defect: in our first 450 or so defects, r²SCAN's hole added 0.4 to 1.0 eV at a hydroxyl, and took 0.3 to 1.0 eV from a metal with trapped electrons, 0.2 ± 0.1 from a hydride's metal and 0.1 ± 0.2 from an O beside a vacancy. Beside a charged defect that was alone, with no free carriers, the shifts would be roughly 0.2 eV higher for each positive charge and lower for each negative one, which can be 100% of them, and that isn't added. The few drawn atoms leave the zero of the shifts with a hole unsure by about 0.04 eV, or 8% of a shift of 0.5 eV. In five defects' cells, a cutoff of 600 eV or four k-points moved r²SCAN's shifts by at most 0.01 eV, or 2% of their mean size. Between gases, such shifts were within about 5% of those of PySCF with all electrons, though each metal had only two or three gases. No larger cell was tried, and no second code has repeated a film.", "lab_check": "Against hydroxyls' measured O 1s shifts in eight crystalline hydroxides and oxyhydroxides, r²SCAN's were 14% (0.16 eV) off on average, mostly too small, which passes our bar of 25%. LAK's and HSE06's were 12% off. In amorphous InGaZnO₄, ZnGa₂O₄ and ZnAl₂O₄, seven separations of O 1s from a metal's line, less the same in that metal's own oxide, were 92% (0.23 eV) off in r²SCAN, which misses that bar, though the sources themselves scatter by 0.1 to 0.3 eV. The shifts of metal–metal bonds in GaSe and InSe had the right sign and were 33% too small, but are too few for a test. No shift at a vacancy or a hydride was checked.", "series": "XPS shifts: added H atoms in amorphous InGaZnO₄ (cooled at 270 K/ps)", "cell": {"name": "cell 7, site 145", "atoms_with_no_defect": "In24 Ga24 Zn24 O96", "side_Å": 12.9, "film's_density_g/cm³": 5.75}, "charge": "+1", "hydrogen_is": "a hydroxyl", "atoms_within_4_Å_of_the_defect_or_described_below,_by_their_numbers_in_this_cell,_xyz_in_Å": "H 168: 0.00 0.00 0.00; O 145: 0.23 0.93 0.16; O 89: -1.01 -1.64 -1.06; O 158: 0.79 -0.09 -2.28; O 120: 1.73 -1.94 0.05; Ga 26: 0.91 -1.89 -1.59; Zn 63: 1.24 1.72 -1.60; In 6: 1.35 1.29 1.93; In 9: -1.51 2.54 0.27; O 109: -2.80 1.03 -0.42; In 10: -2.29 -0.27 -1.98; O 95: -0.71 -1.52 2.82; Ga 31: 3.27 -1.05 0.43; O 138: 2.85 -0.20 2.03; O 98: 0.30 3.15 1.56; O 166: 0.00 3.39 -1.08; O 124: -0.04 1.17 3.43; O 74: 3.57 0.15 -0.91; In 12: -1.46 -3.47 -0.13; Zn 56: -2.60 -1.60 2.44", "about_this_form": ["The film doesn't go back once this defect is undone, so its changes include a lasting rearrangement."], "atoms": [{"line": "O 1s of atom 145", "is": "a hydroxyl's O", "neighbours_(and_how_many_O_each_metal_has)": "In at 2.12 Å (5 O), Zn at 2.17 Å (5 O), In at 2.37 Å (6 O); H at 0.973 Å", "from_the_defect_Å": 0.97, "in_the_perfect_film": "Ga at 1.88 Å (4 O), In at 2.08 Å (5 O), Zn at 2.28 Å (5 O), In at 2.36 Å (6 O)", "moved_from_there_Å": 0.13, "initial-state_shift_in_r²SCAN_eV": 1.04, "of_which_the_change_from_the_perfect_film_eV": 0.67, "shift_with_the_hole_eV": {"r²SCAN": 1.62, "LAK": 1.77, "HSE06": 1.67}}, {"line": "In 3d of atom 12", "is": "the most changed metal within 4 Å", "neighbours": "O at 2.07, 2.10, 2.10, 2.16 and 2.44 Å; nearest metal In at 3.13 Å", "from_the_defect_Å": 3.77, "in_the_perfect_film": "O at 2.08, 2.10, 2.16, 2.18 and 2.38 Å; nearest metal In at 3.11 Å", "moved_from_there_Å": 0.16, "initial-state_shift_in_r²SCAN_eV": 0.21, "of_which_the_change_from_the_perfect_film_eV": -0.29, "shift_with_the_hole_eV": {"r²SCAN": 0.22, "LAK": 0.2, "HSE06": 0.22}}], "other_atoms_within_4_Å": {"columns": "the atom (and its neighbours), its distance from the defect in Å, its initial-state shift in r²SCAN, and the change in that from the perfect film, in eV", "rows": ["O 89 (In2Ga) 2.20 0.17 -0.31", "O 158 (Ga2Zn) 2.41 -0.10 -0.16", "O 120 (Ga2Zn) 2.59 0.03 -0.23", "Ga 26 (5 O, was 4 O) 2.63 0.32 0.09", "Zn 63 (5 O) 2.65 0.53 0.12", "In 6 (5 O) 2.68 0.13 0.09", "In 9 (6 O) 2.97 0.31 -0.03", "O 109 (In2Ga) 3.02 0.35 -0.11", "In 10 (4 O) 3.04 -0.05 -0.11", "O 95 (InGaZn) 3.29 -0.10 -0.07", "Ga 31 (4 O) 3.47 -0.07 -0.16", "O 138 (In2Ga, was In2GaZn) 3.51 0.62 -0.01", "O 98 (In3Ga) 3.53 0.01 -0.06", "O 166 (InGa2Zn) 3.56 0.56 -0.04", "O 124 (In2Ga) 3.62 -0.16 0.03", "O 74 (Ga2Zn) 3.69 0.26 0.00", "Zn 56 (4 O) 3.90 -0.14 -0.17"]}, "initial-state_shifts_in_r²SCAN_of_the_cell's_95_O_other_than_a_hydroxyl's": {"mean_change_from_the_perfect_film_of_the_10_within_4_Å_eV": -0.1, "greatest_eV": {"here": 0.86, "at_the_same_sites_in_the_perfect_film": 0.7}, "number_over_+0.8_eV": {"here": 1, "at_the_same_sites_in_the_perfect_film": 0}}, "rough_addition_to_the_shifts_beside_the_defect_if_it_were_alone,_with_no_background_or_free_carriers,_as_a_point_charge_in_the_film's_calculated_static_permittivity_eV": 0.21, "mean_seconds_for_one_hole_on_16_vCPUs,_with_the_last_two_starting_from_r²SCAN's_orbitals": {"the start in PBEsol": 262, "r²SCAN": 445, "LAK": 493, "HSE06": 2859}, "run_times": ["r²SCAN ground state, with core levels and field gradients, in VASP, 2 runs (168 to 169 atoms): 645 to 680 s each on 16 vCPUs (AMD EPYC).", "single points with a core hole in r²SCAN, then LAK, then HSE06, in VASP, 2 runs (169 atoms): 3,825 to 4,297 s each on 16 vCPUs (AMD EPYC, Intel Xeon).", "LAK ground state, with core levels and field gradients, in VASP (169 atoms): 651 s on 16 vCPUs (Intel Xeon).", "HSE06 ground state, with core levels and field gradients, in VASP (169 atoms): 3,723 s on 16 vCPUs (AMD EPYC)."]}